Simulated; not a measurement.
{"formula": "ZrIrPdZn", "space_group": "I-4m2", "property": "Bader charges", "method": {"name": "r²SCAN, with Bader's analysis of the density", "program": "our DFT code", "known_error": "In our tests on over 100 crystals, our DFT code's and VASP's mean charges of an element differed by 0.01 e in the median, and by about 0.3 e at most, in perchlorates, where our DFT code's match a calculation with all the electrons."}, "notes": ["A Bader charge is not an oxidation state: in a salt it's usually smaller, and in an alloy it also counts how the atoms share the space.", "Our own script averages the atoms' charges, and gives any maximum of the density on a bond between two like atoms of a non-metal or metalloid to those atoms.", "Electrons between the atoms, as in an electride, count as an atom's unless the density has a maximum there.", "The values leave out spin–orbit coupling."], "values": {"mean_charges_e": {"Zr": 1.76, "Ir": -1.33, "Pd": -0.69, "Zn": 0.26}, "mean_basin_volumes_Å3": {"Zr": 12.2, "Ir": 21.4, "Pd": 17.5, "Zn": 12.2}}, "structure": {"cell": {"a": 4.175, "c": 7.272}, "sites": [["Zr", "2a", 0, 0, 0], ["Ir", "2c", 0, 0.5, 0.25], ["Pd", "2d", 0, 0.5, 0.75], ["Zn", "2b", 0, 0, 0.5]], "relaxed_in": "r²SCAN", "starting_structure": "a calculated one from the Alexandria database"}, "ground_state": {"method": "r²SCAN", "program": "our DFT code", "energy_above_hull_meV_per_atom": 50, "magnetic_order": "none"}, "run_times": {"this_property": ["Our DFT code, r²SCAN single point with Bader charges (4 atoms, 3,456 k-points): 30 s on 4 vCPUs (AMD EPYC)."]}}